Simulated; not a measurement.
{"formula": "Sr2Cu4AlGe3", "space_group": "P-4m2", "property": "relaxed structure and formation energy", "method": {"name": "r²SCAN", "program": "dft", "known_error": "On alloys and other crystals with few anions or none in our tests, it missed measured formation enthalpies by 0.05 eV per atom and volumes by 1.5% on average. Its competing phases and elements may have used any of our builds. Put on one zero, their energies agreed within 0.13 meV per atom in nine of ten, but about one magnetic run in fifty ended in another state."}, "notes": ["A learned potential took the relaxation's first steps, and DFT finished it. No distortion of lower symmetry was looked for, except any that an order of spins or orbitals brings, so the crystal may be unstable against one.", "The hull is built from a list of measured and predicted phases of these elements, in the same method. Most of those were relaxed by a learned potential and then loosely by DFT, which in a few left the potential's cell as it was.", "In our tests the cohesive energies of 22 transition metals missed by 0.4 eV per atom on average, and a compound carries its elements' errors in proportion.", "The states at the Fermi level are averaged over about 0.1 eV.", "A label such as Cu1 counts that element's sites, in the structure's order.", "The formation energy is relative to fcc Sr (ferromagnetic in r²SCAN, unlike the real metal; the moments lower that metal by about 8 meV per Sr atom), fcc Cu, fcc Al and diamond Ge.", "Our list of phases has no other structure of this formula, so none was compared."], "values": {"formation_energy_eV_per_atom": -0.362, "energy_above_hull_meV_per_atom": 88, "cohesive_energy_eV_per_atom": 3.8, "band_gap_eV": 0.0, "states_at_fermi_level_per_eV_per_atom": 0.41, "unenhanced_sommerfeld_coefficient_mJ_per_K2_per_mol_of_atoms": 0.96, "density_g_per_cm3": 6.1, "volume_Å3_per_atom": 18.36, "magnetic_order": "none", "dimensions_of_bonding": 3, "is_polar": false, "nearest_neighbours_Å": {"Cu–Ge": 2.47, "Cu–Al": 2.51, "Sr–Ge": 3.22}, "neighbours": {"Sr": "6 Ge (4 at 3.22 and 2 at 3.40 Å), 8 Cu (4 at 3.25 and 4 at 3.28 Å) and 2 Al at 3.40 Å [1 more Ge at 3.81 Å]", "Cu1 and Cu2": "4 Ge at 2.47 Å, 4 Cu at 2.98 Å and 4 Sr at 3.28 Å", "Cu3": "3 Ge at 2.51 Å, 2 Al at 2.51 Å and 4 Sr at 3.25 Å", "Al": "4 Cu at 2.51 Å, 4 Ge at 2.98 Å and 4 Sr at 3.40 Å [distorted cuboctahedron]", "Ge1": "4 Cu at 2.51 Å, 4 Al at 2.98 Å and 4 Sr at 3.40 Å [distorted cuboctahedron]", "Ge2": "5 Cu (4 at 2.47 and 1 at 2.51 Å) and 4 Sr at 3.22 Å [1 more Sr at 3.81 Å]"}, "shortest_distances_of_other_pairs_Å": {"Ge–Ge": 3.95}, "lowest_mixture_of_other_formulas": [{"formula": "Sr2CuGe3", "space_group": "Fmmm", "share_of_atoms": 0.6, "formation_energy_eV_per_atom": -0.617, "structure_is_from": "Alexandria"}, {"formula": "Cu3Al", "space_group": "Pmmn", "share_of_atoms": 0.4, "formation_energy_eV_per_atom": -0.199, "structure_is_from": "the Materials Project"}], "energy_above_that_mixture_meV_per_atom": 88}, "structure": {"cell": {"a": 4.21, "c": 10.361}, "sites": [["Sr", "2g", 0, 0.5, 0.2425], ["Cu", "1a", 0, 0, 0], ["Cu", "1b", 0.5, 0.5, 0], ["Cu", "2g", 0, 0.5, 0.6327], ["Al", "1c", 0.5, 0.5, 0.5], ["Ge", "1d", 0, 0, 0.5], ["Ge", "2g", 0, 0.5, 0.8748]], "relaxed_in": "r²SCAN", "before_relaxation": {"source": "a calculated one from the Alexandria database", "space_group": "P-4m2", "cell": {"a": 4.22, "c": 10.587}, "sites": [["Sr", "2g", 0, 0.5, 0.243], ["Cu", "1a", 0, 0, 0], ["Cu", "1b", 0.5, 0.5, 0], ["Cu", "2g", 0, 0.5, 0.6333], ["Al", "1c", 0.5, 0.5, 0.5], ["Ge", "1d", 0, 0, 0.5], ["Ge", "2g", 0, 0.5, 0.8736]]}}, "notes_on_the_results": {"notes": ["No lower state came from starting with parallel spins."]}, "run_times": {"relaxation_and_ground_state": ["The learned potential PET-MAD, first guess at the structure, which DFT may not use (10 atoms): 19 s on 4 vCPUs (AMD EPYC).", "r²SCAN single point, 5 runs (10 atoms): from 9 s (196 k-points, light settings) to 18 s (486 k-points) on 4 vCPUs (AMD EPYC), summing to 72 s.", "r²SCAN relaxation (10 atoms, 200 k-points, 5 steps): 21 s on 4 vCPUs (AMD EPYC).", "r²SCAN single point with band energies (10 atoms, 256 k-points, bands at 126 k-points): 12 s on 16 vCPUs (AMD EPYC).", "Together these used 11 vCPU-minutes."]}}